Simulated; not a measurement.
{"formula": "CaTiO3", "space_group": "Pnma", "property": "point defect", "of": {"defect": "O vacancy", "site": ["O", "4c", 0.481, 0.25, 0.5768]}, "method": {"name": "HSE06 supercell at one k-point, with the atoms held where r²SCAN left them after a search in PBEsol, and corrected for its size", "program": "VASP 6.6.1, with our DFT code for the band gap and the permittivities, and pydefect 0.10.1 for the correction", "known_error": "Seven anion vacancies' levels were 0.5 eV from measured ones on average."}, "notes": ["A shallow level's depth isn't the hybrid's own, since the model takes its mass and permittivity from the study in r²SCAN. In such a compound of Ti, HSE06's gap may be too wide as well as too narrow, and the levels' depths err with it.", "The remaining notes are on the crystal's structure and ground state.", "The gap in r²SCAN is typically 20 to 30% too narrow, by our tests."], "caution": "Some of these results are doubtful; see the notes after them.", "values": {"host_band_gap_eV": 3.92, "stable_charges": [2, 1, 0], "further_charges_may_be_stable": true, "transition_levels": [{"charges": "+2/+1", "above_valence_band_eV": 3.92, "below_conduction_band_eV": 0.0, "kind": "shallow donor"}, {"charges": "+1/0", "above_valence_band_eV": 3.92, "below_conduction_band_eV": 0.0, "kind": "shallow donor"}]}, "structure": {"cell": {"a": 5.451, "b": 7.624, "c": 5.362}, "sites": [["Ca", "4c", 0.042, 0.25, 0.4913], ["Ti", "4a", 0, 0, 0], ["O", "4c", 0.481, 0.25, 0.5768], ["O", "8d", 0.21, 0.5403, 0.7094]], "relaxed_in": "r²SCAN", "starting_structure": "a measured one from the Crystallography Open Database"}, "ground_state": {"method": "r²SCAN", "program": "our DFT code", "energy_above_hull_meV_per_atom": 0, "magnetic_order": "none"}, "notes_on_the_results": {"notes": ["By its imaginary polar vibration the perfect crystal would distort at 0 K, and these numbers are for the undistorted form.", "Charges from +2 to 0 were calculated, in a supercell of 80 atoms whose images lie 10.7 Å apart. There, at one mean-value k-point, away from Γ, VASP relaxed six defect structures with PBEsol, and then, with r²SCAN, the best at each charge that the defect held. A relaxation stops, often at its first step in the second functional, once it is predicted to gain under 4 meV more in the first or 8 meV in the second, and that gain is counted. One that runs out of steps may have up to 50 meV left. The size correction (after Kumagai and Oba) uses a static permittivity taken as over 200. In our DFT code's perturbation theory with r²SCAN a polar vibration is imaginary, at 34i cm⁻¹, so the crystal has no static permittivity of its own, and that vibration is taken as real and very soft. Of two sites it is on the one that is lowest at a charge of +2, by 0.01 eV in PBEsol. Its other charges were started only there, and on another site its levels may differ.", "VASP then ran HSE06 on two of the defect's structures and on the perfect cell, with the atoms held. Those are the states that were stable in r²SCAN or might become so, and the hybrid hasn't tested any other charge. The valence-band top is the perfect cell's highest level, moved by r²SCAN's step from its k-point to the true top, and the gap of 3.9 eV is HSE06's by our DFT code.", "As the Fermi level rises through the gap, the defect's charge goes from +2 to +1, then 0. (+2/+1) is shallow: no deeper state of its electron was found, and a hydrogen-like model with a calculated band mass of 0.87 free-electron masses binds it by under 0.01 eV. (+1/0) is shallow: no deeper state of its electron was found, and a hydrogen-like model with a calculated band mass of 0.87 free-electron masses binds it by under 0.01 eV. No negative state was found to be stable in the gap.", "Counting from the valence-band top, the study from r²SCAN's energies, in the same gap, has (+2/+1) shallow, under 0.01 eV from the conduction-band bottom by a hydrogen-like model; (+1/0) shallow, under 0.01 eV from the conduction-band bottom by a hydrogen-like model.", "At a charge of +2, its 2 nearest Ti (at first 1.95 Å away) move about 0.2 Å outwards, and its nearest Ca (at first 2.34 Å away) moves about 0.1 Å outwards.", "In HSE06 some of the charge is in a band at a charge of +1, so that state is left out.", "No run was made at a negative charge, since the search stops where PBEsol shows no level of the defect's own for more electrons, so such a state isn't ruled out.", "These further numbers aren't settled. A state at a charge of +1 isn't counted, since some of the charge is in a band. If it is counted, then by HSE06's own states, at +2 and +1, (+2/+1) lies 0.07 eV inside the conduction band. The energy of so spread an electron depends on the cell. At its one k-point, the perfect crystal's lowest empty level lies 0.22 eV above the conduction-band bottom, and the electron gains up to 0.15 eV by exchange with itself."]}, "run_times": {"this_property": ["Our DFT code, r²SCAN single point (20 atoms, 36 k-points): 8 s on 4 vCPUs (AMD EPYC).", "Our DFT code, HSE06 single point with band energies (20 atoms, 54 k-points, bands at 3 k-points): 67 s on 16 vCPUs (AMD EPYC).", "Our DFT code, r²SCAN single point with band energies (20 atoms, 96 k-points, bands at 4 k-points): 17 s on 4 vCPUs (AMD EPYC).", "Our DFT code, r²SCAN DFPT Γ-point phonons, permittivity and Born charges with their ground state (20 atoms, 72 k-points, further k-points of its own for the field's response): 75 s on 16 vCPUs (AMD EPYC).", "Our DFT code, r²SCAN DFPT Γ-point phonons with their ground state (20 atoms, 280 k-points): 2.1 min on 16 vCPUs (AMD EPYC).", "pydefect, finite-size charge corrections, 10 runs: 2 to 3 s each on 4 vCPUs (AMD EPYC), summing to 23 s.", "Its runs, timed or not, include those on the perfect crystal, and the semilocal search for the defect's structures."]}}